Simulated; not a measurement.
{"formula": "Ba3Co3(TeO6)(PO4)2", "space_group": "P321", "property": "lattice thermal conductivity", "of": {"temperature_K": 300}, "method": {"name": "the phonons' Boltzmann equation with three-phonon, four-phonon and isotope scattering but none by spins, and wave-like tunnelling between branches, on forces from r²SCAN+U", "program": "The DFT code, phono3py 4.13 and FourPhonon 1.3, with our own scripts for the force constants", "known_error": "In our test of r²SCAN near 300 K on 7 crystals with such strongly damped phonons, it was typically a factor of 1.4 from the measured value, and mostly too low. None of those was a metal or a magnet, or held hydrogen."}, "notes": ["The crystal is taken as perfectly ordered, and any mixing of its elements on one kind of site, as in a solid solution, would usually lower the conductivity, and greatly if their masses differ widely.", "The conductivity is a mean over directions, for the perfect lattice as it is at 0 K, whether or not that survives to this temperature.", "The force constants were fitted to the forces in 32 randomly displaced supercells, with Born charges found by perturbation theory with PBEsol+U, on the crystal as relaxed in that, with a U of 3.32 eV on Co.", "The strongest bonds set the cubic forces' share, which says little of a loosely held atom.", "The carriers' medians are weighted by the heat that each mode carries, and that of the free path needn't be the product of the other two. These medians follow whichever modes still carry the heat, so more scattering can raise them.", "Branches are counted from the lowest at each wavevector.", "The phonons' mesh has 225 wavevectors, and a listed mode's share of the heat is that of all its equivalent wavevectors together. The modes nearest Γ also stand for the longer waves that the mesh misses, so their shares, and those of the lowest frequencies, depend on the mesh. The four-phonon rates are sampled at random, so the lifetime and share of a mode that is scattered mostly that way can be far off.", "Tunnelling between branches is in the conductivity, and is left out of the shares of the heat and of the medians.", "An element's sites are numbered in the order in which the structure lists them.", "The heat capacity and the diffusivity too are the vibrations' alone.", "Wavevectors q are in the reciprocal axes of the conventional cell.", "The values leave out spin–orbit coupling.", "The remaining notes are on the crystal's structure and ground state.", "In our tests on oxides, the gap in r²SCAN with a U missed measured ones by 0.5 eV on average, and was about as often too wide as too narrow.", "r²SCAN+U can choose the wrong magnetic order, or give one to a crystal that really has none."], "caution": "Some of these results are doubtful; see the notes after them.", "values": {"conductivity_W_per_m_K": 1.5, "conductivity_by_axis_W_per_m_K": {"a": 1.2, "b": 1.2, "c": 2.0}, "isotopically_pure_conductivity_W_per_m_K": 1.5, "conductivity_in_100_nm_grains_W_per_m_K": 1.2, "conductivity_by_axis_within_one_100_nm_grain_W_per_m_K": {"a": 0.99, "b": 0.99, "c": 1.7}, "frequency_below_which_heat_is_carried_in_100_nm_grains_cm-1": {"50%": 41, "90%": 229}, "percent_of_heat_by_the_lowest_three_branches_in_100_nm_grains": 67, "lattice_thermal_diffusivity_mm2_per_s": 0.71, "isochoric_heat_capacity_MJ_per_m3_K": 2.11, "heat_carriers": {"median_free_path_nm": 31, "median_speed_km_per_s": 2.2, "median_lifetime_ps": 8.8, "percent_of_heat_capacity_that_carries_half_the_heat": 0.38}, "frequency_below_which_heat_is_carried_cm-1": {"50%": 39, "90%": 210}, "percent_of_heat_by_frequency_cm-1": {"0 to 50": 70, "50 to 100": 12, "100 to 150": 5, "150 to 200": 2, "200 to 250": 5, "250 to 300": 1, "over 300": 5}, "percent_of_heat_by_branch": {"1": 26, "2": 32, "3": 17, "4": 2, "5": 2, "6": 1, "7 to 69": 20}, "modes_that_carry_the_most_heat": [{"branch": 2, "at": "q = (1/5, 0, 0)", "equivalent_wavevectors": 6, "frequency_cm-1": 25, "speed_km_per_s": 2.7, "lifetime_ps": 23, "percent_of_heat": 9.4}, {"branch": 1, "at": "q = (1/5, 0, 0)", "equivalent_wavevectors": 6, "frequency_cm-1": 21, "speed_km_per_s": 2.2, "lifetime_ps": 27, "percent_of_heat": 7.5}, {"branch": 3, "at": "q = (1/5, 0, 0)", "equivalent_wavevectors": 6, "frequency_cm-1": 39, "speed_km_per_s": 3.6, "lifetime_ps": 9.0, "percent_of_heat": 6.6}, {"branch": 3, "at": "q = (0, 0, 1/9)", "equivalent_wavevectors": 2, "frequency_cm-1": 39, "speed_km_per_s": 5.3, "lifetime_ps": 15, "percent_of_heat": 6.2}, {"branch": 2, "at": "q = (0, 1/5, 1/9)", "equivalent_wavevectors": 6, "frequency_cm-1": 30, "speed_km_per_s": 2.5, "lifetime_ps": 16, "percent_of_heat": 4.5}, {"branch": 2, "at": "q = (1/5, 0, 1/9)", "equivalent_wavevectors": 6, "frequency_cm-1": 26, "speed_km_per_s": 2.3, "lifetime_ps": 19, "percent_of_heat": 4.4}, {"branch": 1, "at": "q = (0, 1/5, 1/9)", "equivalent_wavevectors": 6, "frequency_cm-1": 26, "speed_km_per_s": 2.2, "lifetime_ps": 20, "percent_of_heat": 4.3}, {"branch": 2, "at": "q = (0, 0, 1/9)", "equivalent_wavevectors": 2, "frequency_cm-1": 21, "speed_km_per_s": 2.7, "lifetime_ps": 34, "percent_of_heat": 3.5}], "heat_capacity_weighted_anharmonic_linewidth_percent_of_frequency": 4.4, "cubic_forces_at_classical_thermal_displacements_percent_of_harmonic": 14, "four_phonon_percent_of_heat_carrying_phonons_scattering": 16, "tunnelling_percent_of_conductivity": 24}, "structure": {"cell": {"a": 8.497, "c": 5.322}, "sites": [["Ba", "3e", 0.4363, 0, 0], ["Co", "3f", 0.7636, 0, 0.5], ["P", "2d", "1/3", "2/3", 0.5384], ["Te", "1a", 0, 0, 0], ["O", "2d", "1/3", "2/3", 0.2512], ["O", "6g", 0.0938, 0.2146, 0.2088], ["O", "6g", 0.1899, 0.7093, 0.6485]], "relaxed_in": "r²SCAN+U (U = 2.3 eV on Co)", "starting_structure": "a calculated one from the Alexandria database"}, "ground_state": {"method": "r²SCAN+U", "program": "dft", "energy_above_hull_meV_per_atom": 1, "magnetic_order": "antiferromagnetic"}, "notes_on_the_results": {"notes": ["The forces are those of the antiferromagnetic state that was calculated, at 0 K. Its spins or orbitals then have less symmetry than the crystal, so the fit averages the force constants over their domains, and misses the harmonic forces by 0.3%. Heat that the spins carry is left out, and so is their scattering of phonons. That scattering would lower the lattice's part, above all where the spins are disordered. In our test at 300 K, MnF₂, MnO and MnTe, and NiO and Fe₂O₃ with a U, came out at 0.7 to 1.4 times their measured conductivities, but Cr₂O₃ at 3.4 times.", "The conductivity would be 16% higher without four-phonon scattering, and unchanged in the relaxation-time approximation.", "Our own correction for the longest sound waves, which phono3py's mesh samples poorly, gives 16% of the conductivity.", "The grains' walls are taken to scatter every phonon. The conductivity in grains includes 0.35 W/(m K) of tunnelling, which was calculated again with the walls' scattering added to the modes' widths. The values by axis within one grain include tunnelling.", "Tunnelling isn't calculated again for the mean values without four-phonon scattering and with one isotope of each element, but is held at 0.35 W/(m K).", "By the fitted force constants, the lowest optical mode at Γ is 64 cm⁻¹, with 57% of its kinetic energy on O (38% on O2 and 19% on O3), 27% on Ba and 15% on Te; and the lowest mode of the waves that double the cell, at L, is 41 cm⁻¹, moving the atoms mostly perpendicular to c, with 51% of its kinetic energy on Ba, 24% on Te and 20% on O (17% on O2). A mode can be low because its atoms are heavy, so these shares needn't show which atom is held most loosely.", "At 300 K its phonons are strongly damped. Heat then also shifts their frequencies, which is left out, and can change the value by a third or more.", "A separate calculation of its harmonic spectrum, by frozen waves, found no imaginary mode at its own wavevectors."]}, "run_times": {"this_property": ["Drawing of randomly displaced supercells: 4 s on 4 vCPUs (Intel Xeon).", "r²SCAN+U single point, 36 runs (spin-polarised): from 36 s (138 atoms, 2 k-points) to 4.3 min (230 atoms, 4 k-points) on 16 vCPUs (AMD EPYC), summing to 67 min.", "PBEsol+U single point, 3 runs (46 atoms, spin-polarised): from 13 s (16 k-points) to 46 s (72 k-points) on 16 vCPUs (AMD EPYC), summing to 76 s.", "PBEsol+U search for the lowest filling of the orbitals (46 atoms, 9 k-points, spin-polarised, light settings): 67 s on 16 vCPUs (AMD EPYC).", "PBEsol+U relaxation (46 atoms, 16 k-points, spin-polarised, 6 steps): 32 s on 16 vCPUs (AMD EPYC).", "PBEsol+U single point with band energies, 2 runs (46 atoms, 72 k-points, spin-polarised): 70 s (bands at 21 k-points) and 1.7 min (bands at 59 k-points) on 16 vCPUs (AMD EPYC).", "PBEsol+U DFPT permittivity and Born charges with their ground state (46 atoms, 30 k-points, further k-points of its own for the field's response, spin-polarised): 2.6 min on 16 vCPUs (AMD EPYC).", "phono3py and FourPhonon, phonon Boltzmann transport with three-phonon scattering and randomly sampled four-phonon processes, after a fit of force constants to given forces (23 atoms, 225 three-phonon q-points): 3.6 min on 16 vCPUs (AMD EPYC).", "Together these used 21 vCPU-hours."]}}